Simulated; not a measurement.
{"subject": "Segregation of P in place of Al to the coincidence interface of RuAl(110) with N-terminated TiN(111)", "series": ["Guests in place of Al at the coincidence interface of RuAl(110) with N-terminated TiN(111), in which the guest changes", "P in place of Al at the interfaces of RuAl (CsCl type), in which the other material or the faces that meet changes"], "method": "Plane-wave PAW r²SCAN, at a cutoff of 510 eV, with no spin–orbit coupling, zero-point energy or entropy. The periodic cell has 303 sites and one guest for every 1.64 nm² of the interface, 8.9 Å from its images. Its size is fixed, and its second interface, whose atoms are held, is 12.1 Å away across the RuAl. The learned potential PET-MAD proposed forms at the interface from 103 starts. r²SCAN relaxed 8 of those forms, mostly the likeliest to be lowest. The perfect crystal, in a cell of 128 sites, was searched likewise. Throughout, the perfect crystal included, the guest replaces one Al atom. It may prefer another sort of site, which isn't compared here. A guest beside a vacancy wasn't tried, and a large one may lie lower there. Nor was it tried on the sites of the TiN or inside that, where it may lie lower. Relaxations ran to 0.015 eV/Å, looser than the program's default, on 3 k-points with a Gaussian smearing of 0.25 eV. Each energy is a single point on 18 k-points, at a smearing of 0.15 eV, with a search for lower electronic states, extrapolated to no smearing. In those the program solves a few k-points and interpolates to the rest, which isn't its default, and the search's trials take a coarser mesh. The other cells' meshes are about as dense. The other methods are such single points on r²SCAN's lowest structures, scaled to their own volume of RuAl: PBEsol (480 eV, lengths × 0.9975) and RPBE (480 eV, lengths × 1.0131). Neighbours are an element's atoms up to 1.25 times as far as its nearest. A segregation energy is a form's energy less that of the guest's lowest form in the perfect crystal, so a negative one means that the interface binds it. Whether the guest would dissolve or precipitate isn't tested.", "known_errors": "In our tests on 6 cases at interfaces, twice the area moved the lowest segregation energy by 0.04 eV on average (8% of the mean size, and at most 0.11 eV), and the change in the work of separation by 0.07 eV on average (8% of the mean size, and at most 0.18 eV). Harder searches on other potentials found a form over 0.05 eV lower, in the bulk or at the interface, in none of 20 random cases, and on the faces in 4 of 20. None of those tests had a compound wire or SiO2. ", "lab_check": "Too few measurements could be compared to pass or fail our segregation energies at interfaces. Against the only one, a loosely measured enthalpy at Al's interface with Al₂O₃, r²SCAN bound the guest too weakly, by 57% of the measured size.", "clean_interface": {"method": "r²SCAN", "surface_cells_of_wire_and_partner": [13, 21], "angle_between_their_shortest_lattice_vectors_deg": 11.3, "wire_strain_percent": 0, "partner_principal_strains_percent": [1.7, -1.2], "wire_thickness_A": 12.1, "partner_thickness_A": 8.9, "wire_atoms_in_a_full_layer": 26, "wire_atoms_added_at_the_interface": 0, "wires_outer_layers": [{"atoms": 26, "spacing_from_the_partners_first_layer_A": 1.68}], "pairs_across_the_interface": {"Al-N": {"shortest_A": 1.88, "within_2.3_A": {"pairs_per_nm2": 9.2, "mean_A": 2.01}}, "Al-Ti": {"shortest_A": 2.77, "within_3.37_A": {"pairs_per_nm2": 12.8, "mean_A": 3.13}}, "Ru-N": {"shortest_A": 1.94, "within_2.6_A": {"pairs_per_nm2": 14.1, "mean_A": 2.15}}, "Ru-Ti": {"shortest_A": 2.65, "within_3.67_A": {"pairs_per_nm2": 20.2, "mean_A": 3.22}}}, "work_of_separation_J_m2": 2.64, "work_of_parting_one_layer_within_the_wire_J_m2": 4.56, "found_by": "learned potentials' searches over translations and the number of the wire's formula units, with the lowest forms relaxed in r²SCAN. The orientation and termination were chosen, and the interface was kept sharp."}, "in_the_perfect_crystal": [{"form": "in place of Al", "r²SCAN": {"site_without_the_guest": {"neighbours": "8 Ru at a mean 2.58 Å and 6 Al at a mean 2.98 Å", "Voronoi_volume_A3": 13.3}, "guest_to_neighbours_A": {"Ru": [2.48, 2.48, 2.48, 2.48, 2.48, 2.48, 2.48, 2.48], "Al": [3.07, 3.07, 3.07, 3.07, 3.07, 3.07]}, "guest_Voronoi_volume_A3": 12.3, "largest_move_of_the_host_A": 0.1, "guest_Bader_charge_e": -0.27}}], "at_the_interface": [{"form": "in place of Al, 3.0 Å from the plane", "such_places_per_nm2": 0.61, "r²SCAN": {"site_without_the_guest": {"neighbours": "8 Ru at a mean 2.58 Å and 6 Al at a mean 2.98 Å", "Voronoi_volume_A3": 13.1}, "guest_to_neighbours_A": {"Ru": [2.38, 2.4, 2.43, 2.49, 2.49, 2.5, 2.54, 2.61], "Al": [2.93, 2.96, 3.07, 3.11, 3.11, 3.14]}, "guest_Voronoi_volume_A3": 12.2, "largest_move_of_the_host_A": 0.15, "guest_Bader_charge_e": -0.29, "segregation_energy_eV": 0.03}}, {"form": "in place of Al, 3.0 Å from the plane", "such_places_per_nm2": 0.61, "r²SCAN": {"site_without_the_guest": {"neighbours": "8 Ru at a mean 2.58 Å and 6 Al at a mean 2.98 Å", "Voronoi_volume_A3": 13.2}, "guest_to_neighbours_A": {"Ru": [2.39, 2.41, 2.43, 2.49, 2.5, 2.5, 2.55, 2.56], "Al": [2.95, 2.98, 3.08, 3.09, 3.09, 3.12]}, "guest_Voronoi_volume_A3": 12.2, "largest_move_of_the_host_A": 0.19, "guest_Bader_charge_e": -0.27, "segregation_energy_eV": 0.05}}, {"form": "in place of Al, 3.0 Å from the plane", "such_places_per_nm2": 0.61, "r²SCAN": {"site_without_the_guest": {"neighbours": "8 Ru at a mean 2.58 Å and 6 Al at a mean 2.96 Å", "Voronoi_volume_A3": 13.1}, "guest_to_neighbours_A": {"Ru": [2.38, 2.42, 2.43, 2.5, 2.52, 2.53, 2.55, 2.55], "Al": [2.96, 2.98, 2.99, 3.06, 3.07, 3.12]}, "guest_Voronoi_volume_A3": 12.2, "largest_move_of_the_host_A": 0.16, "guest_Bader_charge_e": -0.28, "segregation_energy_eV": 0.11}}, {"form": "in place of Al, 3.0 Å from the plane", "such_places_per_nm2": 0.61, "r²SCAN": {"site_without_the_guest": {"neighbours": "8 Ru at a mean 2.59 Å and 6 Al at a mean 2.99 Å", "Voronoi_volume_A3": 13.3}, "guest_to_neighbours_A": {"Ru": [2.4, 2.42, 2.45, 2.46, 2.49, 2.5, 2.51, 2.57], "Al": [2.97, 2.98, 3.07, 3.09, 3.09, 3.23]}, "guest_Voronoi_volume_A3": 12.2, "largest_move_of_the_host_A": 0.35, "guest_Bader_charge_e": -0.27, "segregation_energy_eV": 0.12}}, {"form": "in place of Al, 3.0 Å from the plane", "such_places_per_nm2": 0.61, "r²SCAN": {"site_without_the_guest": {"neighbours": "8 Ru at a mean 2.59 Å and 6 Al at a mean 2.98 Å", "Voronoi_volume_A3": 13.3}, "guest_to_neighbours_A": {"Ru": [2.42, 2.44, 2.47, 2.48, 2.48, 2.52, 2.52, 2.52], "Al": [2.97, 2.99, 3.02, 3.03, 3.11, 3.24]}, "guest_Voronoi_volume_A3": 12.3, "largest_move_of_the_host_A": 0.17, "guest_Bader_charge_e": -0.27, "segregation_energy_eV": 0.15}}, {"form": "in place of Al, 3.0 Å from the plane", "such_places_per_nm2": 0.61, "r²SCAN": {"site_without_the_guest": {"neighbours": "8 Ru at a mean 2.59 Å and 6 Al at a mean 2.96 Å", "Voronoi_volume_A3": 13.2}, "guest_to_neighbours_A": {"Ru": [2.38, 2.41, 2.48, 2.49, 2.49, 2.5, 2.53, 2.59], "Al": [2.98, 2.99, 3.02, 3.04, 3.06, 3.11]}, "guest_Voronoi_volume_A3": 12.2, "largest_move_of_the_host_A": 0.21, "guest_Bader_charge_e": -0.24, "segregation_energy_eV": 0.29}}, {"form": "in place of Al, 2.9 Å from the plane (the roomiest site)", "such_places_per_nm2": 0.61, "r²SCAN": {"site_without_the_guest": {"neighbours": "8 Ru at a mean 2.61 Å and 6 Al at a mean 2.97 Å", "Voronoi_volume_A3": 13.5}, "guest_to_neighbours_A": {"Ru": [2.39, 2.43, 2.44, 2.47, 2.47, 2.48, 2.5, 2.93], "Al": [2.96, 2.98, 2.99, 3.06, 3.1, 3.22]}, "guest_Voronoi_volume_A3": 12.5, "largest_move_of_the_host_A": 0.24, "guest_Bader_charge_e": -0.26, "segregation_energy_eV": 0.36}}, {"form": "in place of Al, 0.8 Å from the plane (the tightest site)", "such_places_per_nm2": 0.61, "r²SCAN": {"site_without_the_guest": {"neighbours": "3 N at a mean 2.30 Å, 6 Ru at a mean 2.60 Å, 1 Ti at a mean 2.77 Å and 4 Al at a mean 2.99 Å", "Voronoi_volume_A3": 11.9}, "guest_off_that_site_A": 0.59, "guest_to_neighbours_A": {"Ru": [2.22, 2.23, 2.37, 2.41, 2.42], "Al": [2.63, 2.88, 2.96, 3.08], "N": [2.66, 2.93, 2.94]}, "guest_Voronoi_volume_A3": 11.9, "largest_move_of_the_host_A": 0.47, "guest_Bader_charge_e": -0.19, "segregation_energy_eV": 0.89}}], "lowest_form": {"segregation_energy_eV": {"r²SCAN": 0.03, "PBEsol": 0.04, "RPBE": 0.02}, "agreement": "In r²SCAN, PBEsol and RPBE the value is within 0.05 eV of zero."}, "cohesion": {"method": "The cell is parted between its two materials by 13 Å of vacuum, with a dipole correction, and relaxed. The change in the work of separation is the guest's energy on the faces less that in its lowest form at the interface (Rice and Wang's measure), so a positive one strengthens it and a negative one embrittles it. This is ideal brittle parting, with no plasticity, and it matters only as far as the guest gathers there. r²SCAN relaxed 2 of the potential's forms on the faces. The two materials stay joined at the cell's second interface.", "lab_check": "This sort missed its lab check, of the sign of a guest's effect on adhesion. With the guest in the lowest form that counted on either face, r²SCAN (in some cases r²SCAN+rVV10) had the right sign in 12 of 13 cases where it lowers a measured adhesion, and in 6 of 11 where it raises one (3 of 11 before we found values on oxides' faces unsound, and stopped counting them). With the guest kept on the wire's face those were 9 of 13 and 9 of 11. Most of the measurements are loose, and a bare face can be far more reactive than a real one.", "doubts": ["Some of these results are doubtful; see the notes after them."], "with_the_guest_on_the_face_of_the_wire": {"form": "in place of Al, 0.2 Å beneath the outermost plane of the face of RuAl", "r²SCAN": {"site_without_the_guest": {"neighbours": "6 Ru at a mean 2.57 Å and 4 Al at a mean 2.97 Å"}, "guest_to_neighbours_A": {"Ru": [2.38, 2.38, 2.43, 2.43, 2.45, 2.46], "Al": [2.89, 2.9, 3.09, 3.1]}, "largest_move_of_the_host_A": 0.19, "guest_Bader_charge_e": -0.33, "change_in_work_function_eV": -0.03, "segregation_energy_eV": -0.64}, "change_in_work_of_separation_eV_per_guest": {"r²SCAN": -0.68, "PBEsol": -0.55, "RPBE": -0.65}, "at_this_coverage": {"r²SCAN": {"J_m2": -0.07, "percent_of_the_clean_work": -2.5}}, "agreement": "The methods agree on the sign. In r²SCAN, PBEsol and RPBE it lowers the work of this parting, which may not be the easiest. They span 0.13 eV, or 19% of the largest."}, "with_the_guest_on_the_face_of_the_other_material": "No form there counted, so there's no value, though that parting may be the easier one.", "notes_on_the_results": {"doubts": ["In r²SCAN, on the faces, the cell without the guest is magnetic, which may be an artefact."]}}, "structure": {"about": "The lowest form at the interface, relaxed in r²SCAN, in Å, from the guest outwards. The interface is normal to z.", "cell": [[-2.983, 8.436, 0.0], [-17.896, -4.218, 0.0], [0.043, -0.632, 20.997]], "atoms": "P 0.00 0.00 0.00; Ru 1.43 0.02 -1.90; Ru -1.47 0.02 -1.89; Ru -1.30 0.02 2.06; Ru 1.42 2.04 0.17; Ru 1.44 -2.03 0.14; Ru -1.46 -2.03 0.17; Ru -1.48 2.05 0.19; Ru 1.48 -0.04 2.15; Al -0.02 -2.14 -2.01; Al -0.03 2.18 -2.01; Al 3.06 0.02 0.12; Al -3.10 0.01 0.14; Al 0.02 2.13 2.27; Al 0.02 -2.23 2.20; Al -0.03 0.02 -4.07; Al 2.97 -2.08 -1.93; Al 2.94 2.12 -1.94; Al -3.00 -2.09 -1.94; Al -2.98 2.12 -1.94; N -1.02 0.33 4.02; Al 0.04 -4.21 0.12; Al 2.95 -2.10 2.14; Al 2.97 2.08 2.15; Al -2.96 -2.06 2.19; Al -0.02 4.22 0.11; Al -2.95 2.06 2.37; N 1.95 -0.39 4.03; N 0.96 2.51 3.91; Ru 1.48 -2.08 -4.05; N -0.02 -2.58 4.05; Ru -1.52 -2.08 -4.07; Ru 1.46 2.12 -4.08; Ru -1.51 2.12 -4.09; Ru 4.46 0.02 -1.95; Ru -1.50 -4.21 -1.96; Ru 1.47 4.24 -1.95; Ru -4.49 0.02 -1.96; Ru -1.51 4.24 -1.96; Ru -4.46 2.14 0.22; Ru 4.47 -2.11 0.23; Ru 4.46 2.16 0.18; Ru -4.50 -2.09 0.19; Al 2.96 0.02 -4.05; Ru -1.56 -4.24 2.19; Ru 4.46 0.05 2.32; Ru 1.48 4.16 2.39; Ti 0.28 -0.85 4.95; Ru 1.52 -4.25 2.25; Al -2.99 0.02 -4.08; Ru -4.57 0.03 2.31; Al 2.92 4.21 0.12; Al -2.97 -4.18 0.08; N -1.98 3.03 3.94; N -2.95 -2.01 4.07; Ti -0.68 1.95 5.12; Ti -2.66 -0.26 4.89; Ti 2.27 1.32 4.97; N -3.95 1.00 3.98; N 2.96 -3.17 3.77; N 3.92 1.78 3.85; Al 0.00 -4.19 -4.07; Al -0.02 4.24 -4.08; Al 5.94 0.03 0.18; Al -6.00 0.03 0.14; Ti -1.64 -3.08 5.06; Ti 3.28 -1.47 5.02; Ti 1.34 -3.68 5.00; Ru 4.43 2.13 -4.03; Ru 1.45 0.00 -6.20; Ru 4.45 -2.08 -4.05; N 0.67 0.80 6.30; Ru -4.47 2.13 -4.06; Ru -4.50 -2.09 -4.07; Ru -1.51 0.00 -6.25; Ru 4.44 4.24 -1.96; N 4.99 -1.05 3.96; Ru -4.50 -4.20 -1.98; Al -0.03 -2.08 -6.14; Ru 4.46 4.15 2.36; Ru -4.55 -4.19 2.17; Al -0.02 2.13 -6.20; Al -3.00 -4.19 -4.07; Al 2.93 4.24 -4.08; N -1.96 -4.79 4.05; Al 5.94 -2.08 -1.94; Al 5.95 2.14 -1.93; N -1.32 -1.40 6.33; Al -5.96 2.13 -1.94; Al -5.99 -2.09 -1.93; Al 5.89 -2.10 2.32; Ti 1.33 4.15 5.05; Al 5.99 2.08 2.23; Al -6.02 -2.12 2.16; Ti -3.61 2.57 5.11; Al -6.02 2.14 2.22; N 2.99 4.79 3.77; N 1.65 -2.02 6.30; N -2.31 1.39 6.33; Al 2.93 2.13 -6.14; Al 2.99 -2.08 -6.13; N -5.85 -1.34 3.89; Al -2.97 2.14 -6.17; Al -3.01 -2.09 -6.17; Al 5.96 0.03 -4.07; Ti 5.24 0.72 4.94; Al -5.98 0.03 -4.08; N 3.64 0.19 6.27; N -0.33 3.64 6.28; Ti -4.62 -2.48 5.05; Al 5.95 4.24 0.13; Al -6.02 -4.20 0.08; N 2.65 3.01 6.24; Ti -5.60 0.34 4.94; Ti 4.30 3.55 5.02; Ru -1.48 -4.17 -6.18; Ti -1.00 0.27 7.53; Ru 4.44 0.03 -6.19; N -0.32 -4.21 6.34; N -4.97 -4.14 4.06; N -4.30 -0.78 6.29; Ru -4.46 0.00 -6.23; Ru 7.42 0.03 -1.93; Ru -1.48 4.28 -6.22; Ru 7.40 -2.12 0.21; Ru 1.44 4.26 -6.25; Ru -7.48 0.03 -1.95; Ru 7.43 2.16 0.24; Ru -7.46 2.14 0.17; Ti 1.99 -0.33 7.51; Ru -7.51 -2.06 0.21; Ru 7.46 0.00 2.31; Ru -7.57 0.11 2.39; Ti 0.04 -2.55 7.52; Ti 1.01 2.50 7.50; N -3.31 -3.64 6.33; N 6.90 1.31 3.88; Ti -3.62 -5.24 4.99; N -6.94 1.51 3.89; N 5.89 4.08 3.86; N 4.62 -2.62 6.27; Al -0.08 0.08 -8.25; Ti 6.28 -2.07 5.06; Ti -2.97 -1.96 7.53; Al 5.94 4.24 -4.06; Al -6.01 -4.19 -4.08; Ti -1.97 3.11 7.55; N -5.30 2.01 6.32; Ti -3.96 0.87 7.51; Ti 3.97 1.88 7.46; Ti 3.00 -3.15 7.50; Al 2.93 0.06 -8.18; Ru 4.42 4.26 -6.16; Ru 7.42 -2.08 -4.05; Ru 1.46 2.11 -8.34; N 5.62 2.40 6.23; Ru -4.51 -4.20 -6.19; Al 5.91 2.15 -6.06; Ru 1.46 -2.00 -8.38; Ru 7.45 2.13 -4.04; Ru -1.54 2.16 -8.33; Ru -7.48 -2.08 -4.06; Ru -7.48 2.14 -4.04; Ru 7.43 4.24 -1.95; Al 5.93 -2.07 -6.13; Al -5.96 2.14 -6.09; N 0.34 -0.86 8.75; Al -3.00 0.06 -8.28; Ru -7.50 -4.19 -1.96; Al -5.97 -2.09 -6.16; Ru -1.44 -2.16 -8.48; Ru -7.49 -4.22 2.20; Ru 7.36 4.32 2.45; Al 8.88 0.02 0.15; N -0.66 1.93 8.73; Al -8.97 0.03 0.14; N 7.95 -1.53 3.87; Ti 4.95 -0.95 7.48; N 6.62 -0.39 6.25; N 2.32 1.35 8.71; N -2.65 -0.29 8.74; Ti -1.99 -4.74 7.57; Al 0.05 -4.22 -8.19; Ti 7.25 2.94 4.98; Ti 2.96 4.70 7.48; Ti -7.63 -1.86 5.05; Al 8.85 -2.06 2.17; Al 8.90 -2.09 -1.94; N 4.63 5.21 6.23; Al 0.03 4.26 -8.34; Al 8.92 2.14 -1.93; N -6.30 -3.01 6.28; Al -8.98 2.14 -1.95; Al 8.92 2.09 2.27; N -1.65 -3.08 8.78; N 3.31 -1.46 8.73; Ti -6.64 -4.63 4.97; Al -9.00 2.18 2.12; N -7.95 -3.46 3.98; N 1.33 -3.66 8.74; N -7.29 -0.17 6.22; Ru 4.40 2.19 -8.24; Ru -4.49 2.15 -8.22; Ti 8.27 0.17 4.93; Al -2.97 -4.24 -8.14; Ti -5.97 -1.34 7.49; Al 2.96 4.26 -8.17; Ru 7.44 0.06 -6.23; Ru -7.47 0.03 -6.20; Ru 4.44 -2.01 -8.42; N 1.34 4.17 8.70; Ru -4.41 -2.17 -8.42; N -8.96 -0.81 3.77; N -3.63 2.53 8.75; Al 8.91 0.03 -4.08; Al -8.97 0.03 -4.07; Ti 6.30 5.79 4.99; Ti -8.59 0.95 4.88; Ti -4.98 -4.14 7.52; N -0.99 0.86 -9.90; N 0.03 -1.90 -9.88; N -5.32 -5.85 6.26; N 1.99 0.40 -9.88; Ti 0.72 0.82 10.04; Al 5.88 0.08 -8.22; Al -5.95 0.05 -8.18; Ti -1.29 -1.40 9.99; N 5.30 0.75 8.67; N -4.65 -2.51 8.76; Ti 6.96 1.28 7.45; Ti 1.66 -2.00 9.96; Ti -6.96 1.46 7.45; N 4.31 3.56 8.67; N -3.02 -1.23 -9.79; Ti 5.92 4.10 7.46; N -5.64 0.33 8.69; Ti -2.31 1.37 10.05; N 0.93 3.23 -9.97; N 2.93 -2.61 -9.79; Ti -0.32 3.61 9.92; Ru 7.42 4.25 -6.20; Ru 7.41 6.36 -4.05; Ru 10.38 -2.11 0.16; Ru -7.51 -4.19 -6.24; Ti 3.69 0.22 10.00; Ti 2.67 3.02 9.94; N -2.03 3.70 -9.89; N 8.61 1.83 6.24; N -3.63 -5.27 8.72; N -1.99 -4.11 -9.84; N 7.61 4.62 6.20; Ti -4.30 -0.81 9.93; Ti -0.34 -4.25 9.99; N -4.03 1.42 -10.00; N -9.98 2.07 3.82; N 6.28 -2.09 8.69; Al 5.89 4.31 -8.17; Ti 7.93 -1.57 7.43; Al 8.87 -2.08 -6.15; Al -5.95 -4.21 -8.25; N 4.96 -0.32 -9.90; Al 8.97 2.15 -6.14; Al -9.00 2.13 -6.10; N 3.95 2.58 -10.08; Ru 7.33 2.15 -8.18; Ti -3.35 -3.62 10.10; Ru -7.42 2.13 -8.19; Ti 4.62 -2.60 9.93; Ru 7.37 -2.03 -8.31; Ru -7.42 -2.09 -8.32; N 9.59 -0.99 6.23; Ti -7.98 -3.54 7.46; Ti -5.30 1.96 10.01; N 2.95 5.34 -9.79; Ti -8.96 -0.71 7.45; N -6.13 -0.71 -9.91; N -5.04 -3.56 -9.91; N 7.28 2.95 8.65; N -7.64 -1.89 8.69; Ti 5.68 2.41 10.03; N -6.64 -4.68 8.65; Ti 6.64 -0.41 9.87; N 8.27 0.15 8.64; Ti -6.96 -6.38 7.41; N 6.28 5.75 8.64; Al -8.98 0.02 -8.21; Ti 4.63 5.23 9.97; Al 8.88 0.07 -8.40; Ti -6.33 -3.02 10.04; N -8.63 0.96 8.64; Ti -7.31 -0.20 9.93; N 6.94 1.85 -10.08; N -7.01 2.10 -10.09; N 5.94 4.77 -10.02; Ti -5.33 -5.87 9.98; N 7.92 -0.86 -9.98; Ru 7.48 6.40 -8.23; N -8.02 -3.05 -10.01; Ti 7.60 4.62 9.92; Ti 8.63 1.80 10.08; N -7.02 -5.69 -10.08; N -9.04 -0.03 -10.09; Ti 9.58 -1.03 9.85"}, "run_times": ["relaxations with the learned potential PET-MAD, which propose the guest's sites, 3 runs (128 to 303 atoms): 54 to 980 s each on 16 vCPUs (AMD EPYC, Intel Xeon).", "r²SCAN relaxation, 2 runs (128 atoms): 93 to 128 s each on 8 vCPUs (AMD EPYC).", "r²SCAN single point, with a search for lower electronic states, in the DFT code, 2 runs (128 to 303 atoms): 37 to 233 s each on one H200.", "r²SCAN single point, with a search for lower electronic states, in the DFT code (128 atoms): 420 s on 16 vCPUs (Intel Xeon).", "PBEsol stresses of the perfect crystal, for its lattice, in the DFT code (2 atoms): 5 s on 16 vCPUs (AMD EPYC).", "PBEsol single point, with a search for lower electronic states, in the DFT code (128 atoms): 77 s on 16 vCPUs (AMD EPYC).", "PBEsol single point, with a search for lower electronic states, in the DFT code, 3 runs (128 to 303 atoms): 22 to 68 s each on one H200.", "RPBE stresses of the perfect crystal, for its lattice, in the DFT code (2 atoms): 5 s on 16 vCPUs (AMD EPYC).", "RPBE single point, with a search for lower electronic states, in the DFT code (128 atoms): 121 s on 16 vCPUs (AMD EPYC).", "RPBE single point, with a search for lower electronic states, in the DFT code, 4 runs (128 to 303 atoms): 24 to 76 s each on one H100.", "r²SCAN relaxation, 11 runs (303 atoms): 351 to 2,274 s each on 16 vCPUs (AMD EPYC, AMD EPYC 9755, Intel Xeon).", "r²SCAN single point, with a search for lower electronic states, in the DFT code, 9 runs (303 atoms): 932 to 3,239 s each on 32 vCPUs (AMD EPYC, Intel Xeon).", "PBEsol single point, with a search for lower electronic states, in the DFT code, 3 runs (303 atoms): 41 to 70 s each on one H100.", "RPBE single point, with a search for lower electronic states, in the DFT code, 2 runs (303 atoms): 43 to 70 s each on one H200.", "r²SCAN relaxation (303 atoms): 37 s on one H200.", "r²SCAN relaxation, 3 runs (303 atoms): 23 to 31 s each on one H100.", "r²SCAN single point, with a search for lower electronic states, in the DFT code, 2 runs (303 atoms): 196 to 208 s each on one H100."]}